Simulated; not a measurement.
{"step": "Hf(NH)Br4* → Hf(HBr)NBr3*", "face": "HfN(100)", "about": "Part of a network of reactions for the thermal atomic layer deposition of HfN on itself. The slab was cut from the crystal at rev-vdW-DF2's lattice (a = 4.529 Å), and is 6.9 Å thick, with its lowest 50% of atoms held and Hf and N outermost. In rev-vdW-DF2 it had the lowest surface energy of 6 endings with the film's own formula, of 6 low-index faces that aren't polar, each in its smallest cell. In rev-vdW-DF2's tests of this slab with Cl, CO and an adatom, a finer k-mesh than the energies' moved an energy of adsorption by up to 0.02 eV (1.1%), a wider cell (where the site was the same) by 0.01 eV (0.6%), and more held layers by 0.07 eV (3.0%), where the percentages are of those energies' mean size. Its low work function can bring the program's warning of density in the vacuum, but 7.5 Å more vacuum moved the energies of NH₃, NH₂ and Br by at most 0.001 eV (0.1% of their binding). Vibrations are taken on a rigid slab, so by the reduced mass the stretch of a bond to one of its N, other than H's, can be a quarter or more too low.", "method": "Plane-wave PAW DFT in our DFT code. rev-vdW-DF2 made the structures and vibrations, from starts that learned potentials proposed, and r²SCAN+rVV10, optB88-vdW and RPBE are single points on those structures. optB88-vdW is close kin to rev-vdW-DF2, so their agreement shows little, and RPBE has no dispersion, so it binds large fragments too weakly. A star marks what is adsorbed. Each fragment is alone in its cell on a clean face, where a film that grows is crowded and rough. Energies are electronic, with no zero-point energy unless they say so. The slab is Hf40N40, with its lowest 40 atoms held, in a cell of 1.03 nm² by 25 Å, with a dipole correction. Its k-mesh is 2×2 shifted for structures and 3×3 for energies, which are extrapolated from a Gaussian smearing of 0.2 eV. Each energy had a search for lower electronic states. rev-vdW-DF2's also tested for a magnet, and the other methods have spin only where it found one. Wavenumbers are with the slab held still, so by the reduced mass the stretch of a bond to one of its atoms is too low, by up to about half where that atom is much the lighter. Reactants and products are each at their lowest found, and apart, from runs that aren't among those timed here. Atoms count as bonded within 1.22 times the sum of their covalent radii plus 0.1 Å, and hollows of different stacking aren't told apart.", "search": "The learned potential PET-MAD began 18 scans and 40 guesses with the bonds half made, and refined the lowest, which it also tried at 24 other places. DFT tried 1 of the lowest paths, and a lower one may exist. Moves between sites and conformers are taken to be faster than the step. One calculator jumped between all these structures, which is the likely cause of any warning on its trajectory's energy.", "known_errors": ["Against 15 barriers of small molecules on Ru, Rh, Ir and NiAl, derived from measurements (three are those of functionals that match molecular beams, one of them RPBE), the mean absolute error was 0.41 eV (46% of the mean size) in rev-vdW-DF2, 0.50 (55%) in r²SCAN+rVV10, 0.35 (39%) in optB88-vdW and 0.16 (18%) in RPBE. On average rev-vdW-DF2 put the 7 from the gas 0.56 eV (77%) too low, the 5 splittings on the surface 0.29 eV (31%) too low and the 3 recombinations 0.28 eV (22%) too high. In rev-vdW-DF2, 29 differences between them of over 0.2 eV (0.87 on average) were 58% off, and 86% had the right sign. So rev-vdW-DF2 missed our pass mark (0.2 eV and 25%, with differences under 50% off and 85% right in sign). RPBE met it. Trends between faces are barely tested. No measured case had a halogen, a precursor or a large ligand, or was on Mo or a silicide.", "In all 26 whole reactions that were checked against tabulated enthalpies (of metal halides, carbonyls and RuO₄), all four methods put the way from the gaseous precursor to the film too far uphill, by a mean 1.6 to 1.9 eV a molecule (47% to 57% of the mean size). Their spread doesn't show this error, and how it's shared among the steps is unknown.", "A random 162 steps were searched again on PET-MAD alone, about three times as hard and from another seed. In rev-vdW-DF2 its top was over 0.1 eV lower (about 14% of a typical barrier) in 24, and that much higher in 11. Only 10 of the lower ones were converged saddles that lead to the products, and those were at most 0.5 eV lower.", "As a test of the program alone, VASP made r²SCAN+rVV10 single points on the same structures for 1099 steps of smaller fragments without spin. Its barriers differed from our DFT code's by a mean 0.004 eV (0.6% of their mean size), and by at most 0.03."], "outcome": "In DFT a rough band between a minimum of the reactants and one of the products showed no saddle above both, so the top is the highest minimum on it.", "top_above_the_reactants_eV": {"rev-vdW-DF2": 2.25, "r²SCAN+rVV10": 2.4, "optB88-vdW": 2.28, "RPBE": 2.23, "range": "0.17 eV, 7% of their mean size (0.15 eV without RPBE)"}, "reaction_energy_eV": {"rev-vdW-DF2": 2.23, "r²SCAN+rVV10": 2.39, "optB88-vdW": 2.26, "RPBE": 2.22, "range": "0.17 eV, 7% of their mean size (0.16 eV without RPBE)", "signs": "agree"}, "rates": {"about": "By transition-state theory, at kT/h over the highest in free energy of the top and the two sides, with no tunnelling, diffusion or count of equivalent paths. Where two fragments meet, a constant is per site, and is to be multiplied by both coverages. The adsorbate's atoms vibrate harmonically on a rigid slab, with imaginary modes and those under 50 cm⁻¹ raised to that, which understates the entropy of what is loosely bound.", "°C": [200, 300, 400], "forward": {"rev-vdW-DF2_zero_point_change_to_the_top_eV": -0.09, "rev-vdW-DF2_prefactor_over_the_top_at_300_°C_per_s": "1.6e+14", "log10_rate_constant_per_s": {"rev-vdW-DF2": [-9.1, -5.0, -2.1], "r²SCAN+rVV10": [-10.8, -6.4, -3.3], "optB88-vdW": [-9.4, -5.3, -2.3], "RPBE": [-9.0, -4.9, -2.0], "range": [1.8, 1.5, 1.3], "range_without_RPBE": [1.7, 1.4, 1.2]}}, "backward": "In every method its free energy only falls, so it's at the theory's ceiling of kT/h, about 1e13 per s."}, "in_rev-vdW-DF2": {"apart": {"Hf(NH)Br4*": "Hf to 4 Hf and 1 N; Br to 1 Hf (×3); N to 1 Hf", "Hf(HBr)NBr3*": "Hf to 4 Hf and 1 N; Br to 1 Hf (×3); N to 1 Hf"}, "along_the_path": {"before": {"eV_against_the_top_on_the_structures_mesh": -2.26, "parting_N6–H7_Å": 1.02, "forming_Br2–H7_Å": 3.35, "bonded": "Hf to 4 Hf and 1 N; Br to 1 Hf (×3); N to 1 Hf"}, "top": {"eV_against_the_top_on_the_structures_mesh": 0.0, "parting_N6–H7_Å": 3.75, "forming_Br2–H7_Å": 1.44, "bonded": "Hf to 4 Hf and 1 N; Br to 1 Hf (×3); N to 1 Hf"}, "after": {"eV_against_the_top_on_the_structures_mesh": 0.0, "parting_N6–H7_Å": 3.75, "forming_Br2–H7_Å": 1.44, "bonded": "Hf to 4 Hf and 1 N; Br to 1 Hf (×3); N to 1 Hf"}}, "at_the_top": {"bonds_to_the_slab_Å": {"Hf1–N(s)": [2.21], "Hf1–Hf(s)": [3.02, 3.31, 3.33, 3.46], "Br3–Hf(s)": [2.77], "Br4–Hf(s)": [2.77], "Br5–Hf(s)": [2.74], "N6–Hf(s)": [1.97]}, "own_bonds_Å": {"Hf1–Br2": 3.0, "Hf1–Br3": 2.7, "Hf1–Br4": 2.69, "Hf1–Br5": 2.91, "Hf1–N6": 1.89, "Br2–H7": 1.44}, "bader_charge_e": -1.4, "bader_charges_e": {"Hf1": 1.98, "Br2": -0.12, "Br3": -0.67, "Br4": -0.66, "Br5": -0.7, "N6": -1.4, "H7": 0.15}, "work_function_eV": {"clean": 2.87, "with_it": 3.48}, "d_band_centre_of_the_bonded_atoms_when_clean_eV": 1.44, "largest_move_of_a_slab_atom_Å": 0.36, "wavenumbers_cm-1": "37i 33 37 43 58 62 74 77 96 111 123 129 135 146 173 179 234 334 625 755 2468", "structure_Å": "Hf1 0.00 0.00 2.32; Br2 0.10 0.05 5.32; Br3 -2.48 0.99 2.71; Br4 2.28 -1.39 2.71; Br5 -1.29 -2.58 2.69; N6 0.83 1.69 2.16; H7 -0.92 1.06 5.42; Hf(s) 0.96 1.94 0.21; Hf(s) 1.98 -1.22 -0.04; Hf(s) -2.18 0.86 -0.04; Hf(s) -1.15 -2.27 -0.03; N(s) -0.10 -0.18 0.12"}}, "run_times": ["a search for a fragment's poses with the learned potential PET-MAD (87 atoms): 529 s on 16 vCPUs (AMD EPYC).", "a search for a step's saddles with the learned potential PET-MAD (87 atoms): 1,995 s on 16 vCPUs (AMD EPYC).", "rev-vdW-DF2 search for a saddle and its ends in our DFT code, with the learned potential PET-MAD choosing the steps (87 atoms): 2,146 s on 16 vCPUs (AMD EPYC).", "rev-vdW-DF2 relaxation of a slab in our DFT code (80 atoms): 41 s on 16 vCPUs (AMD EPYC).", "rev-vdW-DF2 single point on a slab in our DFT code, with a search for lower electronic states, 3 runs (80 to 87 atoms): 50 to 641 s each on 16 vCPUs (AMD EPYC, Intel Xeon).", "r²SCAN+rVV10 single point on a slab in our DFT code, with a search for lower electronic states, 2 runs (80 to 87 atoms): 185 to 358 s each on 16 vCPUs (AMD EPYC).", "optB88-vdW single point on a slab in our DFT code, with a search for lower electronic states, 2 runs (80 to 87 atoms): 68 to 107 s each on 16 vCPUs (AMD EPYC).", "RPBE single point on a slab in our DFT code, with a search for lower electronic states, 2 runs (80 to 87 atoms): 60 to 129 s each on 16 vCPUs (AMD EPYC, Intel Xeon).", "rev-vdW-DF2 force constants of an adsorbate by finite differences in our DFT code, 2 runs (87 atoms): 390 to 581 s each on 16 vCPUs (AMD EPYC)."]}